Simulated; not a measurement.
{"formula": "NiPd2Te2", "space_group": "Ibam", "property": "dilute substitutional solute", "of": {"solute": "Ga"}, "method": {"name": "r²SCAN supercell, relaxed in a fixed cell and corrected for its strain", "program": "dft", "known_error": "In pure non-magnetic metals, plain r²SCAN missed 22 measured heats of solution by 0.13 eV on average and up to 0.5, 32 changes of volume by 0.6 Å³ and up to 3.8, with transition metals' the worst, and 18 bindings with a vacancy by 0.07 eV and up to 0.2, and all three heats at saturation were 0.3 to 0.7 eV too high; no compound was checked."}, "notes": ["One atom of Ga took the place of one of Te or Pd or Ni in a supercell of 50 atoms that repeats every 10.1 Å, and the atoms were relaxed in the fixed cell. Each of three unlike sites was calculated.", "The values leave out spin–orbit coupling."], "structure": {"cell": {"a": 6.36, "b": 11.462, "c": 5.123}, "sites": [["Ni", "4a", 0, 0, 0.25], ["Pd", "8j", 0.132, 0.3953, 0], ["Te", "8j", 0.2213, 0.1441, 0]], "relaxed_in": "r²SCAN", "starting_structure": "a calculated one from the Materials Project"}, "values": {"replaces": "Te", "heat_of_solution_from_its_element_eV": -0.74, "chemical_potential_of_the_replaced_atom_for_that_heat_from_its_element_eV": -0.4, "heat_of_solution_at_saturation_eV": 0.68, "change_of_volume_Å3_per_solute_atom": -7.7}, "ground_state": {"method": "r²SCAN", "program": "dft", "energy_above_hull_meV_per_atom": 21, "magnetic_order": "none"}, "notes_on_the_results": {"notes": ["Its heat of solution on Te is −0.74 eV, counted from α-Ga (space group Cmce), so dissolving it gives off heat. By these energies the host lies above a mixture of other phases, and so can't grow in equilibrium. The conditions that those would set stand in for its growth, and of them the one that favours the solute most is taken, with a chemical potential, counted from the element at 0 K, of −0.40 eV for Te, in equilibrium with elemental Ni and solid Ni₃Te₂ (structure by analogy). The heat would be 0.62 eV on Pd and 0.89 eV on Ni, in the growth that favours each. So those differences needn't be site preferences. The Ga prefers the site of Te to that of Pd by 1.39 eV where the host is grown poorest in Te, and the site of Te to that of Pd by 1.33 eV where it is poorest in Pd or Ni. At saturation the heat on Te is 0.68 eV, with chemical potentials, counted from the elements at 0 K, of −1.38 eV for Ga and −0.37 eV for Te, in equilibrium with solid Ni₃Te₂ (structure by analogy), solid Ni₃Te₄ (structure by analogy) and solid Ni₅GaTe₂ (structure by analogy). That heat depends on how stable solid Ni₃Te₂, solid Ni₃Te₄ and solid Ni₅GaTe₂ really are, for which only a predicted structure was used. The higher the heat at saturation, the less dissolves. The host lies 21 meV per atom above its competing phases of other formulas, and is taken as level with them for the chemical potentials, which is a convention: setting them by the host and some of those phases could move a heat by many times that much.", "With the Ga on Te, relaxing moves the nearest atoms: 2 Ni by 0.06 Å inwards on average; 5 Pd by 0.06 to 0.21 Å inwards. The Ga ends 0.02 Å off the site, and as nearest neighbours has 2 Ni at 2.46 Å and 5 Pd at 2.57 to 2.82 Å. By the cell's stress and the host's bulk modulus, each atom of Ga would shrink the crystal by 7.7 Å³, or 41% of a mean atom's volume. For the fixed cell's strain, 0.02 eV has been taken off its energy there. This state has no moments, and no run started with one on the solute.", "On Pd the Ga would change the volume by +6.6 Å³, and has 2 Ni at 2.56 to 2.59 Å, 5 Te at 2.74 to 3.07 Å and 5 Pd at 2.94 to 3.46 Å. On Ni it would change the volume by +10.2 Å³, and has 2 Ni at 2.38 Å, 4 Te at 2.76 Å and 4 Pd at 2.88 to 2.94 Å.", "No site between the atoms was calculated. Each cell was relaxed again after the Ga had been pushed 0.3 Å off its place, so that no symmetry could hold it. That gained no more than 0.02 eV. A lower form may still have been missed. Zero-point motion and the entropy of vibrations are left out."]}, "run_times": {"this_property": ["Choice of a supercell: 3 s on 16 vCPUs (AMD EPYC).", "r²SCAN single point, 9 runs: from 11 s (10 atoms, 750 k-points) to 6.4 min (50 atoms, 150 k-points) on 16 vCPUs, summing to 20 min.", "r²SCAN relaxation in a fixed cell, 9 runs (50 atoms, 18 k-points): from 26 s (4 steps) to 3.4 min (6 steps) on 16 vCPUs, summing to 12 min.", "Together these used 8.6 vCPU-hours.", "Its runs, timed or not, include those on the perfect crystal, but not any shared ones behind its elements' energies and its competing phases."]}}